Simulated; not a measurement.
{"formula": "Ca2PtO4", "space_group": "Pbam", "property": "refractive index and optical absorption", "method": {"name": "r²SCAN by independent particles, moved to HSE06's gap, without excitons, local fields, phonons or spin–orbit coupling", "program": "dft", "known_error": "In our tests on 54 crystals with direct gaps over 1.2 eV, it missed the refractive index measured below the gap by 3% on average, while Abbe numbers were about a quarter too high, and absorption near the edge was often only half the measured."}, "notes": ["If p, d or f levels of Pt form a band edge, spin–orbit coupling mixes them, which can brighten a weak or forbidden transition, though not one that parity forbids, and can shrink the spread between polarisations.", "If this gap lies between the filled and the empty d levels of Pt, excitations within that shell can absorb light far below it.", "The onsets share the error of HSE06's gap. We have no test on such crystals, and in our tests on nine compounds of Pd, Pt or Ir without moments, none an oxide, fluoride or chloride, HSE06 missed the measured gap by 0.3 eV on average, either way.", "Coordinates of k are in the reciprocal axes of the conventional cell.", "The remaining notes are on the crystal's structure and ground state.", "In our tests on compounds of Rh, Ir, Pd, Pt or Au with oxygen or a halogen, the gap in r²SCAN was typically 30 to 50% narrower than HSE06's, which may itself be too wide."], "structure": {"cell": {"a": 5.736, "b": 9.49, "c": 3.226}, "sites": [["Ca", "4g", 0.0781, 0.3154, 0], ["Pt", "2b", 0, 0, 0.5], ["O", "4g", 0.2127, 0.048, 0], ["O", "4h", 0.137, 0.8026, 0.5]], "relaxed_in": "r²SCAN", "starting_structure": "a calculated one from the Open Quantum Materials Database"}, "values": {"refractive_index_at_long_wavelengths": 2.14, "electronic_permittivity": 4.6, "refractive_index_at_589_nm": 2.21, "refractive_index_at_589_nm_by_polarisation": {"along a": 2.15, "along b": 2.15, "along c": 2.34}, "birefringence_at_long_wavelengths": 0.169, "birefringence_at_589_nm": 0.19, "abbe_number": 21, "onset_of_direct_absorption_at_1_per_μm_eV": 3.2, "onset_above_band_gap_eV": 0.39, "onset_of_direct_absorption_at_10_per_μm_eV": 4.91, "direct_absorption_at_589_nm_per_μm": 0, "efficiency_of_an_ideal_solar_cell_0.5_μm_thick_by_direct_absorption_percent": 2.3}, "ground_state": {"method": "r²SCAN", "program": "dft", "energy_above_hull_meV_per_atom": 0, "magnetic_order": "none"}, "notes_on_the_results": {"notes": ["Every transition is moved up by 1.40 eV, which makes the least direct gap 3.16 eV, as in HSE06. The band gap in HSE06 is 2.81 eV, and without phonons nothing is absorbed between the two.", "The transition across r²SCAN's least direct gap, at a point near k = (0.37, 0, 0.37), is weak: its Kane energy 2|p|²/m is 0.02 eV, as a mean over polarisations (0.01 along a, 0.06 along b and 0.00 along c). That is summed over the 2 transitions within about 0.03 eV of the lowest. No transition at that point up to 3.0 eV higher has a mean Kane energy of 1 eV.", "Some polarisation reaches 1 per μm at 3.16 eV, and at 3.68 eV all of them do, a spread of 0.51 eV. By axis, it is first reached at 3.20 eV along a, 3.16 eV along b and 3.68 eV along c.", "Up to 10 eV, the mean ε₂, smoothed, has peaks of 6.0 at 6.4 eV, 8.2 at 7.2 eV and 5.4 at 7.7 eV.", "Sunlight (AM1.5G) offers 3.1 mA/cm² above the band gap of 2.81 eV, of which a film 500 nm thick on a mirror, with no reflection at its front, absorbs 1.0 by direct transitions. With only the radiative loss of a perfect absorber with that gap, a film's efficiency would be 2.3%. With so indirect a gap a real film also absorbs with a phonon's help, as silicon does, and could be far more efficient."]}, "run_times": {"this_property": ["HSE06 single point with band energies (14 atoms, 135 k-points, bands at 10 k-points): 32 s on 16 vCPUs (AMD EPYC).", "r²SCAN single point with independent-particle optics, 2 runs (14 atoms, 135 k-points): 14 s (1 k-point for the optics, 50 empty bands) and 5.0 min (70 empty bands) on 4 vCPUs (AMD EPYC).", "Together these used 30 vCPU-minutes."]}}